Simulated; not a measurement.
{"formula": "PtGeTe", "space_group": "P2_13", "property": "dielectric response", "method": {"name": "r²SCAN perturbation theory, at 0 K", "program": "dft"}, "notes": ["In our tests on crystals that have gaps under 1.5 eV and no Pb or Bi, the electronic permittivity was up to 40% off.", "The indices and the reflectance, at normal incidence, hold well below the gap and above the vibrations, and the polarisability is by Clausius and Mossotti's relation.", "Tensors have x along a and y in the plane of a and b, and a Born tensor is that of the atom at its site's listed position, with a row for each direction of the field.", "The listed frequencies are harmonic, at Γ and transverse, with each degenerate set given once. Stability away from Γ wasn't calculated.", "The static permittivity is for a cell that keeps its shape, so it leaves out any part from a piezoelectric strain.", "The values leave out spin–orbit coupling."], "caution": "Some of these results are doubtful; see the notes after them.", "structure": {"cell": {"a": 6.296}, "sites": [["Pt", "4a", 0.0145, 0.0145, 0.0145], ["Ge", "4a", 0.6214, 0.6214, 0.6214], ["Te", "4a", 0.3768, 0.3768, 0.3768]], "relaxed_in": "r²SCAN", "starting_structure": "a calculated one from the Materials Project"}, "values": {"static_permittivity": 32.8, "electronic_permittivity": 26.2, "ionic_permittivity": 6.57, "refractive_index": 5.12, "principal_refractive_indices": [5.122, 5.122, 5.122], "birefringence": 0.0, "reflectance_below_the_gap": 0.453, "electronic_polarisability_Å3_per_formula_unit": 13.3, "static_permittivity_tensor": [[32.8, 0, 0], [0, 32.8, 0], [0, 0, 32.8]], "electronic_permittivity_tensor": [[26.2, 0, 0], [0, 26.2, 0], [0, 0, 26.2]], "born_charges_e": [{"site": "Pt", "mean": -3.73, "tensor": [[-3.73, -1.0, -0.29], [-0.29, -3.73, -1.0], [-1.0, -0.29, -3.73]]}, {"site": "Ge", "mean": 3.79, "tensor": [[3.79, 0.16, 0.08], [0.08, 3.79, 0.16], [0.16, 0.08, 3.79]]}, {"site": "Te", "mean": -0.06, "tensor": [[-0.06, 0.61, 0.09], [0.09, -0.06, 0.61], [0.61, 0.09, -0.06]]}], "infrared_active_frequencies_cm-1": [90, 129, 141, 159, 177, 207, 211, 219], "permittivity_that_each_adds": [0.6, 0.0, 1.78, 0.26, 0.07, 1.33, 2.48, 0.05], "other_optical_frequencies_cm-1": [90, 98, 140, 150, 199, 203], "highest_polar_longitudinal_frequency_cm-1": 226}, "ground_state": {"method": "r²SCAN", "program": "dft", "energy_above_hull_meV_per_atom": 29, "magnetic_order": "none"}, "notes_on_the_results": {"notes": ["The k-mesh may be coarse for the vibrations. It wasn't refined further, since a small error in their forces would change the static permittivity by under 4%.", "The least direct gap is only 0.73 eV in r²SCAN, whose gaps are usually too narrow, so the electronic permittivity and the figures that grow with it may be too large. In our tests r²SCAN's ε∞ was 7% above measurement in GaAs, but 29% in Cu₂O, whose band edge has d states.", "Of the 6.57 that the ions add to the mean permittivity, 2.48 comes from the vibration at 211 cm⁻¹ (kinetic energy 77% Ge and 16% Te), 1.78 from that at 141 cm⁻¹ (44% Te, 44% Pt and 12% Ge) and 1.33 from that at 207 cm⁻¹ (68% Ge, 22% Pt and 10% Te). The lowest vibration that adds 0.1 or more is at 90 cm⁻¹ (52% Pt, 31% Te and 17% Ge), and adds 0.60. The polar vibrations' mean frequency, weighted by what each adds and taken over inverse squares, is 158 cm⁻¹.", "The lowest optical vibration's kinetic energy is 52% Pt, 31% Te and 17% Ge, and the highest one's 79% Ge and 17% Te.", "The remaining notes are on the crystal's structure and ground state.", "The crystal lies 29 meV per atom above another structure of this formula, one built by analogy with a form of PtSiTe, in space group Pbca.", "Without spin–orbit coupling, a narrow gap in r²SCAN of a compound of Sb, Te, Hg or Tl can be too wide as well as too narrow."], "on_the_method": {"known_error": "In our tests against measurements, in r²SCAN, electronic permittivities over 5, in transition metals' compounds, were typically 16% too high (12 crystals), and static ones from 20 to 40 were 16% off (20, mostly measured at room temperature)."}}, "run_times": {"this_property": ["r²SCAN DFPT Γ-point phonons, permittivity and Born charges with their ground state (12 atoms, 250 k-points, further k-points of its own for the field's response): 4.4 min on 4 vCPUs (AMD EPYC 9R45)."]}}